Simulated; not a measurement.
{"formula": "Sc4Ti3O12", "space_group": "P1", "property": "surface energy and band edges", "of": {"face": "(0 1 -2)", "terminations": ["O, with 2 O at 0.20 Å, O at 0.43 Å and O at 0.60 Å beneath it as cut", "O, with O at 0.08 Å, O at 0.17 Å and O at 0.35 Å beneath it as cut"]}, "method": {"name": "r²SCAN on a slab", "program": "dft"}, "notes": ["The cut breaks 8.4 Sc–O (2.04 to 2.70 Å) and 7.0 Ti–O (1.92 to 2.03 Å) bonds per nm², for the two new faces together.", "The slab's two sides differ, so its energy and stress are their means, and any pair of numbers is in the order of the terminations.", "The slab is bare and stoichiometric. A learned potential (PET-OMat) chose its cut.", "The remaining notes are on the crystal's structure and ground state.", "In a wide-gap oxide of Ti, V, Nb, Ta, Mo or W, the gap in r²SCAN is typically 0 to 15% below the measured edge of absorption, by our tests."], "caution": "Some of these results are doubtful; see the notes after them.", "values": {"mean_surface_energy_J_per_m2": null, "ionisation_energy_eV": null, "electron_affinity_eV": null}, "structure": {"cell": {"a": 5.9, "b": 5.964, "c": 6.047, "alpha": 99.46, "beta": 99.46, "gamma": 99.23}, "sites": [["Sc", "1a", 0, 0, 0], ["Sc", "1a", 0.0885, 0.5581, 0.2518], ["Sc", "1a", 0.5379, 0.2988, 0.193], ["Sc", "1a", 0.6964, 0.826, 0.4801], ["Ti", "1a", 0.237, 0.0824, 0.5354], ["Ti", "1a", 0.3799, 0.6953, 0.8724], ["Ti", "1a", 0.7577, 0.3969, 0.7302], ["O", "1a", 0.0671, 0.5955, 0.8984], ["O", "1a", 0.2057, 0.261, 0.2992], ["O", "1a", 0.3012, 0.7737, 0.5581], ["O", "1a", 0.3524, 0.9964, 0.9846], ["O", "1a", 0.4299, 0.3697, 0.7609], ["O", "1a", 0.4641, 0.6295, 0.1807], ["O", "1a", 0.5731, 0.126, 0.4758], ["O", "1a", 0.7016, 0.7491, 0.8108], ["O", "1a", 0.8083, 0.2817, 0.022], ["O", "1a", 0.8169, 0.5037, 0.4577], ["O", "1a", 0.9669, 0.8691, 0.286], ["O", "1a", 0.987, 0.1101, 0.6848]], "relaxed_in": "r²SCAN", "starting_structure": "a calculated one from the Alexandria database", "slab": {"atoms": 114, "thickness_A": 17.1, "surface_cell": {"a": 5.9, "b": 12.47, "gamma": 103.9}}}, "ground_state": {"method": "r²SCAN", "program": "dft", "energy_above_hull_meV_per_atom": 16, "magnetic_order": "none"}, "notes_on_the_results": {"notes": ["As cut, the slab has an electric field inside, from a polar cut or from charge that passes between its sides, and it wasn't relaxed. Another termination of this face needn't have one. Such a field tilts a slab's levels, and makes its energy depend on its thickness. So its figures are unreliable, and none is given as a value."], "on_the_method": {"known_error": "None applies, since it gives no value."}}, "run_times": {"this_property": ["The learned potential PET-OMat, first guess at the structure, which DFT may not use (19 atoms): 13 s on 4 vCPUs (AMD EPYC).", "The learned potential PET-OMat, screening and relaxations of candidate slabs, 5 runs (at most 128 atoms): from 81 s (1 face) to 13 min (21 faces) on 16 vCPUs, summing to 21 min.", "r²SCAN single point, 16 runs: from 9 s (19 atoms, 90 k-points) to 8.6 min (171 atoms, 28 k-points, cell with vacuum) on 16 vCPUs (AMD EPYC), summing to 40 min.", "r²SCAN single point, 3 runs (19 atoms): from 17 s (56 k-points) to 25 s (84 k-points) on 4 vCPUs (AMD EPYC), summing to 64 s.", "r²SCAN relaxation in a fixed cell, 2 runs (4 k-points, cell with vacuum): 76 s (114 atoms, 8 steps) and 2.4 min (171 atoms, 7 steps) on 16 vCPUs (AMD EPYC).", "r²SCAN single point with band energies (171 atoms, 6 k-points, bands at 17 k-points, cell with vacuum): 4.5 min on 16 vCPUs (AMD EPYC).", "r²SCAN single point with band energies, 2 runs (19 atoms, bands at 1 k-point): 17 s (36 k-points) and 17 s (48 k-points) on 4 vCPUs (AMD EPYC).", "HSE06 single point with band energies (19 atoms, 36 k-points, bands at 6 k-points): 24 s on 16 vCPUs (AMD EPYC).", "HSE06 single point (114 atoms, 2 k-points, cell with vacuum): 1.9 min on 16 vCPUs (AMD EPYC).", "Together these used 19 vCPU-hours.", "These runs were for 5 cuts of its faces together."]}}